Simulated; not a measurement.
{"formula": "KLiIrCl6", "space_group": "P-31c", "property": "band gap", "method": {"name": "HSE06, without phonons or spin–orbit coupling", "program": "The DFT code (and the DFT code for the ground state's spin–orbit coupling)", "known_error": "In our one test on a magnet of a 4d or 5d metal HSE06's gap was about 2 eV wider than the measured one, and in 44 magnetic insulators of 3d metals it missed by 0.7 eV on average."}, "notes": ["HSE06 with spin–orbit coupling isn't set up here for magnets.", "Spin–orbit coupling, which is left out, may change this gap.", "An atomic sphere holds only a third to three quarters of a 4d or 5d ion's spin.", "The remaining notes are on the crystal's structure and ground state.", "The ground state's two gaps alone don't show whether spin–orbit coupling has inverted the bands.", "The magnetic orders were compared without spin–orbit coupling, which is strong on Ir, and can change which is lowest.", "r²SCAN+rVV10 can choose the wrong magnetic order, or give one to a crystal that really has none."], "caution": "The crystal's structure or ground state is in some doubt; see the notes after the results.", "structure": {"cell": {"a": 6.283, "c": 13.58}, "sites": [["K", "2b", 0, 0, 0], ["Li", "2c", "1/3", "2/3", 0.25], ["Ir", "2d", "2/3", "1/3", 0.25], ["Cl", "12i", 0.022, 0.3757, 0.6505]], "relaxed_in": "r²SCAN+rVV10", "starting_structure": "a calculated one from the Alexandria database"}, "values": {"band_gap_eV": 1.28, "gap_type": "direct", "valence_top_at": "M", "conduction_bottom_at": "M", "least_direct_gap_eV": 1.28, "band_gap_with_spin_orbit_eV": null, "sizes_of_the_largest_moments_within_atomic_spheres_μB": {"Ir": 0.59}}, "ground_state": {"method": "r²SCAN+rVV10", "program": "The DFT code, and the DFT code for spin–orbit coupling, in r²SCAN's locally collinear form", "energy_above_hull_meV_per_atom": 49, "band_gap_eV": 0.15, "band_gap_with_spin_orbit_eV": 0.42, "magnetic_order": "ferromagnetic", "kind_of_order_is_decided_in_this_method": false}, "notes_on_the_results": {"notes": ["Both edges belong to the minority spin.", "The remaining notes are on the crystal's structure and ground state.", "The magnetic order is undecided, since the lowest states are too close to rank with confidence.", "A distortion to a lower symmetry strains the crystal by up to 0.9% and shifts atoms by up to 0.06 Å, which is averaged out in the structure that is given.", "Spin–orbit coupling takes the ground state's largest spin moment from 0.53 to 0.06 μB.", "The two runs' gaps are 0.42 eV with the coupling and 0.17 eV without it. The gap with the coupling is given as it stands, so its difference from the ground state's own gap includes the change of PAW data. The spins' common axis was held where it started, and another may be lower in energy.", "With spin–orbit coupling, Ir's spin density can point many ways within each atom, and r²SCAN has no unique form for that. The run with it takes the locally collinear form, which follows the spin's direction at each point. The gap and Ir's spin can depend strongly on that choice, and on the code. The projected form, which is the DFT code's default and takes only the spin along one axis, tends to give narrower gaps, and the multicollinear form wider ones. None is known to be the most accurate."]}, "run_times": {"this_property": ["HSE06 single point with band energies, 2 runs (18 atoms, 24 k-points, spin-polarised): 73 s (bands at 4 k-points) and 1.7 min (bands at 5 k-points) on 16 vCPUs (Intel Xeon)."]}}